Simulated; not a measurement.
{"formula": "Y2Zn3Ga4Al", "space_group": "P-4m2", "property": "plasma frequency and Fermi velocity", "method": {"name": "r²SCAN", "program": "The DFT code and BoltzTraP2 26.3.1", "known_error": "In our tests on 28 metals, its plasma frequencies missed the measured ones by 13% in the median and were mostly too high, most of all in the magnets Fe and FeSn, at 1.7 and 2.6 times the measured."}, "notes": ["BoltzTraP2 interpolated the bands from 735 irreducible k-points. The sums over the Fermi surface are at 300 K, without spin–orbit coupling. The plasma frequency is Drude's, unscreened. All electrons are taken to have one mean free path λ, which isn't calculated. Correlations that make electrons heavier are left out."], "structure": {"cell": {"a": 4.104, "c": 10.75}, "sites": [["Y", "2g", 0, 0.5, 0.2538], ["Zn", "1a", 0, 0, 0], ["Zn", "2g", 0, 0.5, 0.6364], ["Ga", "1c", 0.5, 0.5, 0.5], ["Ga", "1d", 0, 0, 0.5], ["Ga", "2g", 0, 0.5, 0.8574], ["Al", "1b", 0.5, 0.5, 0]], "relaxed_in": "r²SCAN", "starting_structure": "a calculated one from the Alexandria database"}, "values": {"plasma_frequency_eV": 4.43, "rms_fermi_velocity_1e5_m_per_s": 7.6, "resistivity_times_mean_free_path_1e-16_ohm_m2": 20.8, "lowest_plasma_frequency_eV": 3.29, "highest_plasma_frequency_eV": 4.9, "resistivity_times_mean_free_path_along_best_axis_1e-16_ohm_m2": 18.0, "resistivity_times_mean_free_path_along_worst_axis_1e-16_ohm_m2": 30.5}, "ground_state": {"method": "r²SCAN", "program": "dft", "energy_above_hull_meV_per_atom": 14, "magnetic_order": "none"}, "notes_on_the_results": {"notes": ["The plasma frequency is 4.90 eV in the ab plane and 3.29 along c, with a root mean square of 4.43. On their own k-mesh, these sums have 0.24 states per eV and atom at the Fermi level.", "The resistivity times λ is 18.0 × 10⁻¹⁶ Ω m² in the ab plane and 30.5 along c, with a harmonic mean of 20.8."]}, "run_times": {"this_property": ["r²SCAN single point with band energies (10 atoms, 256 k-points, bands at 50 k-points): 28 s on 4 vCPUs (AMD EPYC).", "r²SCAN single point with band energies, 6 runs (10 atoms, 256 k-points): from 11 s (bands at 126 k-points) to 26 s (bands at 320 k-points) on 16 vCPUs (AMD EPYC), summing to 2.0 min.", "BoltzTraP2, band interpolation and Boltzmann transport, 4 runs (10 atoms, 5 bands): from 8 s (126 irreducible k-points) to 13 s (735 irreducible k-points) on 4 vCPUs (AMD EPYC), summing to 40 s.", "Together these used 37 vCPU-minutes."]}}